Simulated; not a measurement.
{"formula": "Tl2Pb3HfSe6", "space_group": "C2/m", "property": "Bader charges", "method": {"name": "r²SCAN+rVV10, with Bader's analysis of the density", "program": "our DFT code", "known_error": "In our tests on over 100 crystals, our DFT code's and VASP's mean charges of an element differed by 0.01 e in the median, and by about 0.3 e at most, in perchlorates, where our DFT code's match a calculation with all the electrons."}, "notes": ["A Bader charge is not an oxidation state: in a salt it's usually smaller, and in an alloy it also counts how the atoms share the space.", "Our own script averages the atoms' charges, and gives any maximum of the density on a bond between two like atoms of a non-metal or metalloid to those atoms.", "The values leave out spin–orbit coupling.", "The remaining notes are on the crystal's structure and ground state.", "The ground state's two gaps alone don't show whether spin–orbit coupling has inverted the bands.", "Without spin–orbit coupling, the gap in r²SCAN+rVV10 of a compound of Pb, Bi or Po can be far wider than the real one, as it is in PbTe and Bi₂Te₃.", "With spin–orbit coupling a gap in r²SCAN+rVV10 is usually too narrow, unless the bands are inverted, so it needn't be nearer the real one than the gap without."], "structure": {"cell": {"a": 7.685, "b": 13.283, "c": 7.172, "beta": 110.67}, "sites": [["Tl", "4g", 0, 0.171, 0], ["Pb", "2c", 0, 0, 0.5], ["Pb", "4h", 0, 0.3402, 0.5], ["Hf", "2b", 0, 0.5, 0], ["Se", "4i", 0.2882, 0, 0.2398], ["Se", "8j", 0.2225, 0.3573, 0.2328]], "relaxed_in": "r²SCAN+rVV10", "starting_structure": "a calculated one from the Alexandria database"}, "values": {"mean_charges_e": {"Tl": 0.53, "Pb": 0.95, "Hf": 2.07, "Se": -1.0}, "mean_basin_volumes_Å3": {"Tl": 28.7, "Pb": 27.0, "Hf": 14.1, "Se": 31.7}}, "ground_state": {"method": "r²SCAN+rVV10", "program": "our DFT code", "energy_above_hull_meV_per_atom": 48, "magnetic_order": "none"}, "run_times": {"this_property": ["Our DFT code, r²SCAN+rVV10 single point with Bader charges (12 atoms, 120 k-points): 18 s on 16 vCPUs (Intel Xeon)."]}}